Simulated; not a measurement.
{"formula": "C6H8AgBrN2", "space_group": "P2_1/c", "property": "one free layer's structure and bands, and the energy to peel it off the crystal", "method": {"name": "r²SCAN+rVV10, with HSE06 for the gap that is marked so", "program": "dft", "known_error": "In our tests its exfoliation energies lay within the wide scatter of measurements for three crystals and 35% under the one measurement for a fourth, the gaps of 11 monolayers were on average a fifth narrower than tunnelling spectra give on a substrate (which itself narrows them), and the ionisation energies of three dichalcogenides were within 0.15 eV of the usual values on a substrate, so that with the narrow gaps their affinities came out 0.4 to 0.6 eV too large, while wide-gap BN's ionisation energy was 1.5 eV too small. Those tests were all without HSE06."}, "notes": ["Energies are for each Å² that the layer has in the crystal.", "The layer's values leave out spin–orbit coupling.", "The shortest contact between the crystal's layers is H–H.", "The layer was relaxed with about 14 Å of vacuum between its images, keeping its symmetry, and wasn't tested for distortions or unstable vibrations. Its cell is converged to about 0.3% by its stress, with any steps made between relaxations in fixed cells.", "The space group and the ground state are the bulk crystal's, as are the sizes of the errors in the later notes, though their warnings about the method hold for the layer too.", "The remaining notes are on the crystal's structure and ground state.", "r²SCAN+rVV10 puts Cu's and Ag's filled d levels too high, so such a compound's gap is typically 0.6 to 1.1 eV too narrow, and can close."], "caution": "Some of these results are doubtful; see the notes after them.", "values": {"exfoliation_energy_meV_per_Å2": 19.3, "exfoliation_energy_meV_per_atom": 33, "exfoliation_energy_without_relaxing_the_layer_meV_per_Å2": 24.0, "layer_band_gap_eV": 3.1, "layer_gap_is_direct": true, "layer_valence_top_at": "Γ", "layer_conduction_bottom_at": "Γ", "layer_band_gap_hse06_eV": 4.11, "layer_ionisation_energy_eV": 5.08, "layer_electron_affinity_eV": 1.99, "layer_magnetic_order": "none", "layer_thickness_between_outermost_nuclei_Å": 7.44, "layer_strain_when_freed_percent": {"least": -4.5, "greatest": -3.2}, "layer_spacing_in_the_crystal_Å": 6.18, "shortest_contact_between_layers_Å": 2.34}, "structure": {"free_layer": {"layer_group_in_its_standard_setting": "p2_1/b11", "cell": {"a": 6.826, "b": 16.894, "gamma": 90.0}, "columns": ["element", "x", "y", "height_Å"], "atoms": [["Ag", 0.1498, 0.9392, -0.035], ["Ag", 0.3502, 0.4392, -0.035], ["Ag", 0.6498, 0.5608, 0.035], ["Ag", 0.8502, 0.0608, 0.035], ["C", 0.039, 0.2594, -2.693], ["C", 0.461, 0.7594, -2.693], ["C", 0.0903, 0.406, -2.59], ["C", 0.4097, 0.906, -2.59], ["C", 0.5149, 0.6885, -2.106], ["C", 0.9851, 0.1885, -2.106], ["C", 0.0292, 0.3294, -1.957], ["C", 0.4708, 0.8294, -1.957], ["C", 0.5379, 0.8239, -0.647], ["C", 0.9621, 0.3239, -0.647], ["C", 0.5865, 0.7504, -0.128], ["C", 0.9134, 0.2505, -0.128], ["C", 0.0865, 0.7496, 0.128], ["C", 0.4135, 0.2495, 0.128], ["C", 0.0379, 0.6761, 0.647], ["C", 0.4621, 0.1761, 0.647], ["C", 0.5292, 0.1706, 1.957], ["C", 0.9708, 0.6706, 1.957], ["C", 0.0149, 0.8115, 2.106], ["C", 0.4851, 0.3115, 2.106], ["C", 0.5903, 0.094, 2.59], ["C", 0.9097, 0.594, 2.59], ["C", 0.539, 0.2406, 2.693], ["C", 0.961, 0.7406, 2.693], ["N", 0.1083, 0.4707, -1.62], ["N", 0.3917, 0.9707, -1.62], ["N", 0.5759, 0.6834, -0.834], ["N", 0.9241, 0.1834, -0.834], ["N", 0.0759, 0.8166, 0.834], ["N", 0.4241, 0.3166, 0.834], ["N", 0.6083, 0.0293, 1.62], ["N", 0.8917, 0.5293, 1.62], ["H", 0.0892, 0.26, -3.722], ["H", 0.4108, 0.76, -3.722], ["H", 0.516, 0.9202, -3.378], ["H", 0.984, 0.4202, -3.378], ["H", 0.2334, 0.398, -3.061], ["H", 0.2666, 0.898, -3.061], ["H", 0.5103, 0.633, -2.653], ["H", 0.9897, 0.133, -2.653], ["H", 0.1746, 0.517, -2.082], ["H", 0.3254, 0.017, -2.082], ["H", 0.5291, 0.9889, -1.36], ["H", 0.9709, 0.4889, -1.36], ["H", 0.1362, 0.7552, -0.898], ["H", 0.3638, 0.2552, -0.898], ["H", 0.5518, 0.876, -0.024], ["H", 0.9482, 0.376, -0.024], ["H", 0.0518, 0.624, 0.024], ["H", 0.4482, 0.124, 0.024], ["H", 0.6362, 0.7448, 0.898], ["H", 0.8638, 0.2448, 0.898], ["H", 0.0291, 0.5111, 1.36], ["H", 0.4709, 0.0111, 1.36], ["H", 0.6746, 0.983, 2.082], ["H", 0.8254, 0.483, 2.082], ["H", 0.0103, 0.867, 2.653], ["H", 0.4897, 0.367, 2.653], ["H", 0.7335, 0.102, 3.061], ["H", 0.7665, 0.602, 3.061], ["H", 0.016, 0.5798, 3.378], ["H", 0.484, 0.0798, 3.378], ["H", 0.5892, 0.24, 3.722], ["H", 0.9108, 0.74, 3.722], ["Br", 0.6053, 0.472, -2.182], ["Br", 0.8947, 0.972, -2.182], ["Br", 0.1053, 0.028, 2.182], ["Br", 0.3947, 0.528, 2.182]], "relaxed_in": "r²SCAN+rVV10"}, "bulk_crystal": {"cell": {"a": 6.285, "b": 7.149, "c": 17.444, "beta": 100.72}, "sites": [["Ag", "4e", 0.1026, 0.0498, 0.0832], ["C", "4e", 0.0104, 0.4956, 0.2487], ["C", "4e", 0.1252, 0.04, 0.6898], ["C", "4e", 0.2959, 0.0925, 0.8436], ["C", "4e", 0.3386, 0.1033, 0.7095], ["C", "4e", 0.4235, 0.1296, 0.7885], ["C", "4e", 0.4735, 0.1378, 0.6485], ["N", "4e", 0.092, 0.0301, 0.8246], ["N", "4e", 0.3479, 0.2185, 0.5767], ["H", "4e", 0.0486, 0.4835, 0.1296], ["H", "4e", 0.154, 0.0485, 0.2649], ["H", "4e", 0.2566, 0.1151, 0.5463], ["H", "4e", 0.3601, 0.1121, 0.9053], ["H", "4e", 0.3939, 0.7328, 0.8286], ["H", "4e", 0.4123, 0.6801, 0.692], ["H", "4e", 0.4531, -0.0042, 0.3644], ["H", "4e", 0.4565, 0.2557, 0.5425], ["Br", "4e", 0.2208, 0.765, 0.516]], "relaxed_in": "r²SCAN+rVV10", "starting_structure": "a measured one from the Crystallography Open Database"}}, "ground_state": {"method": "r²SCAN+rVV10", "program": "dft", "energy_above_hull_meV_per_atom": 191, "magnetic_order": "none"}, "notes_on_the_results": {"notes": ["The layer changes its shape when it's freed, with atoms moving by up to 1.4 Å.", "Where the edges lie is less sure than the gap, since other valleys may come close.", "In HSE06, by the DFT code, at the same positions and without spin–orbit coupling, the layer's gap is 4.11 eV, direct or nearly so. The crystal's gap in HSE06 is 3.74 eV."]}, "run_times": {"this_property": ["r²SCAN+rVV10 single point, 9 runs (72 atoms): from 17 s to 37 s (both of those: 40 k-points) on 16 vCPUs, summing to 3.7 min.", "r²SCAN+rVV10 relaxation in a fixed cell, 8 runs (72 atoms): from 73 s (8 k-points, cell with vacuum, 11 steps) to 3.0 min (8 k-points, cell with vacuum, 23 steps) on 16 vCPUs, summing to 14 min.", "r²SCAN+rVV10 single point with band energies, 2 runs (72 atoms, 8 k-points, cell with vacuum): 41 s (bands at 10 k-points) and 58 s (bands at 24 k-points) on 16 vCPUs (AMD EPYC).", "HSE06 single point with band energies, 2 runs (72 atoms): 41 s (3 k-points, bands at 1 k-point, cell with vacuum) and 42 s (18 k-points, bands at 2 k-points) on 32 vCPUs (AMD EPYC).", "Together these used 5.9 vCPU-hours."]}}